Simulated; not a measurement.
{"formula": "LiTl2SbSe4", "space_group": "I-4", "property": "relaxed structure and formation energy", "method": {"name": "r²SCAN+rVV10", "program": "our DFT code"}, "notes": ["A learned potential took the relaxation's first steps, and DFT finished it. No distortion of lower symmetry was looked for, except any that an order of spins or orbitals brings, so the crystal may be unstable against one.", "The values with spin–orbit coupling rest on a further run, with no atom moved. All the others leave it out. In our tests on six compounds, our DFT code and VASP differed by 0.01 eV per atom on average in the coupling's effect on the formation energy.", "The hull is built from a list of measured and predicted phases of these elements, in the same method. Most of those were relaxed by a learned potential and then loosely by DFT, which in a few left the potential's cell as it was.", "Without spin–orbit coupling, which lowers free atoms of Tl, Pb, Bi and Po, the cohesive energy is too high.", "A label such as Tl1 counts that element's sites, in the structure's order.", "The formation energy is relative to bcc Li, hcp Tl, rhombohedral Sb and trigonal Se.", "Our list of phases has no other structure of this formula, so none was compared.", "The gap in r²SCAN+rVV10 is typically 20 to 30% too narrow, by our tests."], "structure": {"cell": {"a": 7.627, "c": 8.057}, "sites": [["Li", "2a", 0, 0, 0], ["Tl", "2b", 0, 0, 0.5], ["Tl", "2c", 0, 0.5, 0.25], ["Sb", "2d", 0, 0.5, 0.75], ["Se", "8g", 0.1604, 0.271, 0.9115]], "relaxed_in": "r²SCAN+rVV10", "before_relaxation": {"source": "a calculated one from the Alexandria database", "space_group": "I-4", "cell": {"a": 7.724, "c": 8.365}, "sites": [["Li", "2a", 0, 0, 0], ["Tl", "2b", 0, 0, 0.5], ["Tl", "2c", 0, 0.5, 0.25], ["Sb", "2d", 0, 0.5, 0.75], ["Se", "8g", 0.1579, 0.2731, 0.9125]]}}, "values": {"formation_energy_eV_per_atom": -0.507, "energy_above_hull_meV_per_atom": 47, "cohesive_energy_eV_per_atom": 3.0, "band_gap_eV": 1.4, "gap_is_direct": false, "least_direct_gap_eV": 1.51, "density_g_per_cm3": 6.05, "volume_Å3_per_atom": 29.29, "magnetic_order": "none", "formation_energy_with_spin_orbit_eV_per_atom": -0.468, "band_gap_with_spin_orbit_eV": 1.34, "least_direct_gap_with_spin_orbit_eV": 1.43, "dimensions_of_bonding": 3, "is_polar": false, "nearest_neighbours_Å": {"Sb–Se": 2.5, "Li–Se": 2.51, "Tl–Se": 3.2}, "neighbours": {"Li": "4 Se at 2.51 Å [LiSe₄, with angles of 95 and 147°]", "Tl1": "4 Se at 3.20 Å [TlSe₄, with angles of 93 and 154°]", "Tl2": "8 Se (4 at 3.46 and 4 at 3.56 Å) [distorted TlSe₈ triangular dodecahedron]", "Sb": "4 Se at 2.50 Å [SbSe₄ tetrahedron, angles 106 to 117°]", "Se": "1 Sb at 2.50 Å, 1 Li at 2.51 Å and 3 Tl (1 at 3.20, 1 at 3.46 and 1 at 3.56 Å)"}, "lowest_mixture_of_other_formulas": [{"formula": "TlSbSe2", "space_group": "P2_1/m", "share_of_atoms": 0.5, "formation_energy_eV_per_atom": -0.389, "structure_is_from": "the Materials Project"}, {"formula": "TlSe", "space_group": "I4/mcm", "share_of_atoms": 0.25, "formation_energy_eV_per_atom": -0.371, "structure_is_from": "the Materials Project"}, {"formula": "Li2Se", "space_group": "Fm-3m", "share_of_atoms": 0.188, "formation_energy_eV_per_atom": -1.42, "structure_is_from": "the Materials Project"}, {"formula": "Se", "share_of_atoms": 0.062}], "energy_above_that_mixture_meV_per_atom": 47}, "notes_on_the_results": {"notes": ["Through its 4 Se, Li shares edges with 4 Tl, and corners with 4 Tl and 4 Sb. Through its 4 Se, Tl1 shares edges with 4 Tl, and corners with 4 Li and 4 Sb. Through its 8 Se, Tl2 shares edges with 4 Li, 4 Tl and 2 Sb, and corners with 8 Tl and 4 Sb. Through its 4 Se, Sb shares edges with 2 Tl, and corners with 4 Li and 8 Tl.", "No moments survive from a start with parallel spins.", "The band gap is indirect, from a point near k = (0, 0, 0.67) to the zone-boundary point k = (0.5, 0.5, 0.5). The least direct gap lies at the zone-boundary point k = (0.5, 0.5, 0.5). Here k is in the reciprocal axes of the conventional cell."], "on_the_method": {"known_error": "On compounds with a large volume per atom in our tests, it missed measured formation enthalpies by 0.06 eV per atom and volumes by 1.7% on average. Its competing phases and elements may have used any of our builds. Put on one zero, their energies agreed within 0.13 meV per atom in nine of ten, but about one magnetic run in fifty ended in another state."}}, "run_times": {"relaxation_and_ground_state": ["The learned potential PET-MAD, first guess at the structure, which DFT may not use (8 atoms): 14 s on 4 vCPUs (AMD EPYC).", "Our DFT code, r²SCAN+rVV10 single point, 2 runs (8 atoms): 8 s (3×3×3 k-mesh) and 28 s (45 k-points, spin-polarised) on 4 vCPUs (Intel Xeon).", "Our DFT code, r²SCAN+rVV10 relaxation (8 atoms, 45 k-points, 7 steps): 26 s on 4 vCPUs (Intel Xeon).", "Our DFT code, r²SCAN+rVV10 relaxation (8 atoms, 192 k-points, 2 steps): 7 s on 16 vCPUs (Intel Xeon).", "Our DFT code, r²SCAN+rVV10 single point with band energies, 2 runs (8 atoms, 45 k-points): 18 s (bands at 10 k-points) and 40 s (bands at 43 k-points) on 4 vCPUs (Intel Xeon).", "Our DFT code, r²SCAN+rVV10+SOC single point with band energies (8 atoms, 3×3×3 k-mesh, bands at 10 k-points): 10 s on 16 vCPUs (Intel Xeon).", "Together these used 13 vCPU-minutes."]}}